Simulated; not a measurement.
{"formula": "Ag2Al2TeSe3", "space_group": "C2", "property": "point defect", "of": {"defect": "Ag vacancy"}, "method": {"name": "DD-RSH-CAM supercell at one k-point, with the atoms held where r²SCAN+rVV10 left them after a search in PBEsol, and corrected for its size", "program": "VASP 6.6.1, with our DFT code for the band gap and the permittivities, and pydefect 0.10.1 for the correction"}, "notes": ["Charges from +1 to −1 were calculated, in a supercell of 48 atoms whose images lie 11.1 Å apart. There, at one mean-value k-point, away from Γ, VASP relaxed six defect structures with PBEsol, and then, with r²SCAN+rVV10, the best at each charge that the defect held. A relaxation stops, often at its first step in the second functional, once it is predicted to gain under 4 meV more in the first or 8 meV in the second, and that gain is counted. One that runs out of steps may have up to 50 meV left. The size correction (after Kumagai and Oba) uses a static permittivity of 8.4 to 8.9 by axis.", "The remaining notes are on the crystal's structure and ground state.", "r²SCAN+rVV10 puts Cu's and Ag's filled d levels too high, so such a compound's gap is typically 0.6 to 1.1 eV too narrow, and can close."], "caution": "Some of these results are doubtful; see the notes after them.", "values": {"stable_charges": null, "transition_levels": null}, "structure": {"cell": {"a": 12.573, "b": 6.013, "c": 6.137, "beta": 117.71}, "sites": [["Ag", "4c", 0.133, 0, 0.873], ["Al", "4c", 0.129, 0.5251, 0.3892], ["Te", "2a", 0, 0.2886, 0], ["Se", "2b", 0, 0.7369, 0.5], ["Se", "4c", 0.2495, 0.2697, 0.7107]], "relaxed_in": "r²SCAN+rVV10", "starting_structure": "a calculated one from the Open Quantum Materials Database"}, "ground_state": {"method": "r²SCAN+rVV10", "program": "our DFT code", "energy_above_hull_meV_per_atom": 29, "magnetic_order": "none"}, "notes_on_the_results": {"notes": ["VASP then ran DD-RSH-CAM on two of the defect's structures and on the perfect cell, with the atoms held. Those are the states that were stable in r²SCAN or might become so, and the hybrid hasn't tested any other charge. The valence-band top is the perfect cell's highest level, moved by r²SCAN's step from its k-point to the true top, and the gap of 2.7 eV is DD-RSH-CAM's by our DFT code. These values leave out spin–orbit coupling, which narrows the ground state's gap by 0.06 eV. DD-RSH-CAM's share of exact exchange falls from 100% at short range to 15% at long range, which is the inverse of the crystal's electronic permittivity, and is half way between at 0.4 Å.", "Its levels in DD-RSH-CAM aren't settled, since at a charge of 0 a carrier has a wide orbital, which in so small a cell gains up to 0.3 eV too much by exchange with itself.", "Counting from the valence-band top, the study from r²SCAN+rVV10's energies, in HSE06's gap of 2.2 eV, has (0/−1) shallow, about 0.09 eV from the valence-band top by a hydrogen-like model.", "These further numbers aren't settled. By DD-RSH-CAM's own states, at 0 and −1, (0/−1) lies 0.30 eV above the valence-band top. The energy of so spread a hole depends on the cell. At its one k-point, the perfect crystal's highest filled level lies 0.15 eV below the valence-band top, and the hole gains up to 0.26 eV by exchange with itself."], "on_the_method": {"known_error": "This sort of defect wasn't checked systematically, but donors' levels deeper than 0.1 eV were 0.4 eV from measured ones on average, and anion vacancies' 0.2 eV."}}, "run_times": {"this_property": ["Our DFT code, r²SCAN DFPT permittivity and Born charges with their ground state (8 atoms, 75 k-points, 7×7×7 k-mesh for the density and further k-points of its own for the field's response): 63 s on 16 vCPUs (AMD EPYC).", "Our DFT code, RPA@r²SCAN dielectric matrix at one q-point with its ground state (8 atoms, 4 k-points, 857 empty bands, 150 eV screening cutoff): 17 s on 16 vCPUs (AMD EPYC).", "Our DFT code, DD-RSH-CAM single point (8 atoms, 50 k-points): 81 s on 16 vCPUs (AMD EPYC).", "Our DFT code, DD-RSH-CAM's screened stand-in single point with band energies (8 atoms, 50 k-points, bands at 3 k-points): 1.9 min on 16 vCPUs (AMD EPYC).", "Our DFT code, r²SCAN single point, 2 runs (8 atoms): 8 s (50 k-points) and 30 s (200 k-points) on 4 vCPUs.", "Our DFT code, r²SCAN single point with band energies, 2 runs (8 atoms, 50 k-points): 9 s (bands at 5 k-points) and 18 s (bands at 106 k-points) on 4 vCPUs (AMD EPYC).", "Our DFT code, HSE06 single point with band energies (8 atoms, 50 k-points, bands at 3 k-points): 92 s on 16 vCPUs (AMD EPYC).", "Our DFT code, r²SCAN single point with band energies (8 atoms, 5×5×5 k-mesh, bands at 4 k-points): 18 s on 4 vCPUs (AMD EPYC).", "Our DFT code, r²SCAN DFPT Γ-point phonons, permittivity and Born charges with their ground state (8 atoms, 75 k-points, 7×7×7 k-mesh for the density and further k-points of its own for the field's response): 78 s on 16 vCPUs (AMD EPYC).", "pydefect, finite-size charge corrections, 6 runs: 3 to 4 s each on 4 vCPUs (AMD EPYC), summing to 22 s.", "Its runs, timed or not, include those on the perfect crystal, and the semilocal search for the defect's structures."]}}